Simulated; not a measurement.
{"property": "core-level binding energies and their shifts (XPS)", "surface": "amorphous InGaZnO₄ with 6.9 OH per nm²", "species": "BF3 (boron trifluoride), adsorbed whole. Its B is bonded to 1 O of the surface; 1 of its F is bonded to 1 Ga of the surface. It accepts 1 hydrogen bond. Within the slab 1 Ga–O bond opened.", "structure_from": "r²SCAN+rVV10 in our DFT code relaxed it, after a search with a learned potential. It's the lowest structure found in which the adsorbate stays whole, and its reactions, which may lead lower, weren't searched for. In that functional it lies at -1.90 eV from the clean slab and the free adsorbate.", "series": ["Core levels after adsorption of the compounds MF3 on amorphous InGaZnO₄ with 6.9 OH per nm², changing the central atom M", "Core levels after adsorption of BF3 on hydroxylated amorphous oxides, changing the oxide"], "slab": "The slab was cut from a glass that the learned potential PET-MAD-S 1.6 quenched from the melt, and that r²SCAN+rVV10 relaxed to zero stress. Its lower part is held, and carries three split water molecules. That potential placed the water, and annealed the slab, and r²SCAN+rVV10 then chose among several forms. Here its cell has 55 O, 12 Zn, 12 In, 12 Ga, 14 H, B and 3 F in all, on 1.16 nm², which makes 0.86 of the added species per nm². This is one patch of 1.2 nm² of one glass, whose sites differ from each other and from other patches'. The clean face is metastable, as a rearranged form of a slab of 105 atoms lies about 0.4 eV lower in r²SCAN+rVV10.", "definition": "A binding energy is the energy that takes one electron out of that atom's core shell, with the other electrons relaxed and the nuclei held, as in the main line of an X-ray photoelectron spectrum (XPS). It counts from the clean face's vacuum level, with the substrate's own lines held where they are on the clean face, as spectra are aligned in practice. A measured spectrum counts from the sample's Fermi level, and so lies several eV lower, so it's the distances between the lines here, the substrate's included, that compare with one. A shift is this line less the other, so that a positive one is a higher binding energy. Its initial-state part is the change in the depth of the shell's Kohn–Sham level without a hole, and its final-state part is the rest, which is negative where the hole is better screened. Satellites, multiplets and vibrations are left out.", "method": "Plane-wave PAW DFT in VASP 6.6.1, in r²SCAN, HSE06 and PBEsol, all on that one structure, with a cutoff of 450 eV, real-space projectors, Gaussian smearing of 0.05 eV, the Γ point, and the Coulomb kernel cut off across the vacuum. The PAW files are O, Zn, In_d, Ga_d, H, B and F. Each energy is the difference of two self-consistent total energies, with and without the hole (ΔSCF). The hole is spherical and has no spin, and the rest of the core is frozen. The runs have no spin. The electron leaves the slab. Our own classical correction turns the thin slab, with a hole in every cell, into a thick solid with one hole. It treats the hole as a charge in a layered dielectric (after Komsa and Pasquarello, Phys. Rev. Lett. 110, 095505, 2013), whose permittivity is the slab's own answer to a field in r²SCAN. With a hole the bands' fillings are held, with few or no empty bands, so VASP's warnings of too few bands and of their order are expected. The energy is minimised until a step gains under 3 meV, or for at most 16 steps (twice, if those still gain over 30), in PBEsol from the ground state's orbitals, and then in each other functional from the last one's. That aims at the state which grows out of the ground state, though where the hole pulls an empty level down, electrons can drift into it. Charges are Bader's, from critic2, and count the hole's own. They're only a rough guide to a shift, since a hole makes its atom's basin swell, and the border between two atoms of one element moves easily. So a species' gain of Bader electrons overstates what the hole draws from the slab, most of all where its atom is bonded to the surface. A bond here is a distance within about 0.4 Å of the sum of two covalent radii.", "scale": "The calculation gives only differences, so each functional is made to match one measured line of each element, which no shift depends on: B 1s at 199.98 eV in BCl3 gas (as given by Beach, 1985); F 1s at 694.31 eV in HF gas (as given by Beach, 1985); O 1s at 539.9 eV in H2O gas (as given by Ozaki et al., 2016); Ga 2p3/2 at 1116.4 eV from the Fermi level in gallium (as given by the X-Ray Data Booklet), with HSE06 made to match r²SCAN on GaMe3 gas instead; In 3d5/2 at 443.9 eV from the Fermi level in indium (as given by the X-Ray Data Booklet), with HSE06 made to match r²SCAN on InMe3 gas instead; Zn 2p3/2 at 1021.8 eV from the Fermi level in zinc (as given by the X-Ray Data Booklet), with HSE06 made to match r²SCAN on ZnMe2 gas instead. ", "known_errors": "Our lab check was on OH, water and small molecules on oxides, half of them on TiO₂. r²SCAN missed 14 measured shifts between two lines of one element in one sample by 0.30 eV on average, or 11% of their mean size (HSE06 by 0.31 eV and PBEsol by 0.29 eV), and by 1.1 at most, and had the right sign in 14 of the 14 of 0.2 eV or more. It missed 4 distances between lines of unlike elements by 0.34 eV on average, or 0.16% (HSE06 by 0.26 eV and PBEsol by 0.53 eV), and by 0.5 at most. That met our own marks. It had no case like this one, with such a species on this sort of substrate, so these values' errors may be larger. The scale of Ga, In and Zn is set in a metallic crystal, and carries over to other materials less well. On such scales r²SCAN's binding energies of gases were off from measurements by -0.1 to +0.1 eV for Sn, -1.2 to -0.3 eV for Ti, -1.1 to -0.3 eV for Cr, +0.3 to +0.4 eV for Fe and +0.2 to +0.9 eV for Co (at most 0.3%), and no other element was tested. A distance between such a line and another element's has that error too, and shifts between like compounds should be surer. On the molecules by which we chose the PAW files, r²SCAN's shifts differed on average from those of all-electron PySCF, whose whole core relaxes, by 0.10 eV for B (3%; 5 molecules; 0.12 eV in the final-state part alone), 0.03 eV for F (3%; 8 molecules; 0.01 eV in the final-state part alone), 0.03 eV for O (2%; 8 molecules; 0.05 eV in the final-state part alone), 0.04 eV for Ga (2%; 4 molecules; 0.29 eV in the final-state part alone), 0.04 eV for In (2%; 3 molecules; 0.08 eV in the final-state part alone) and 0.14 eV for Zn (6%; 3 molecules; 0.29 eV in the final-state part alone). In tests on a few insulators and semiconductors, a line moved by 0.03 eV on average and 0.16 at most with the holes twice as far apart, at the same coverage (21 holes, in PBEsol); by 0.03 eV on average and 0.10 at most with a thicker slab (9 holes, in PBEsol); by 0.01 eV on average and 0.08 at most with a finer k-mesh (15 holes, in PBEsol); by 0.03 eV on average and 0.13 at most with a cutoff of 600 eV and exact projectors (9 holes, in r²SCAN). Between our thin slabs of one compound, the distance of the substrate's own lines from each other varies by up to about 0.4 eV (0.7 in SrTiO₃). No shift of a surface species from a free molecule was checked against measurements, and such a one also has the error of the face's vacuum level. The lines are for this coverage, and include the field of the species in the other cells. In three PBEsol tests outside metals, a quarter of the coverage moved a line by 0.14 to 0.37 eV, or 14 to 27% of the species' change to the vacuum level. A line also depends on its structure: bonds 0.02 Å shorter moved one molecule's Hf 4f by 0.22 eV.", "doubts_on_the_structure": ["It counts as whole, but has 1 B–F bond stretched by over 18%, and so has gone part of the way to a reaction."], "substrate": {"about": "Its own lines are of a hole on one atom near the clean slab's middle, which is only 5 Å under its outermost atoms, moved by their initial-state shifts to the mean of that element's atoms there.", "binding_energy_eV": {"In 3d5/2": {"r²SCAN": 448.97, "HSE06": 449.05, "PBEsol": 448.82}, "Ga 2p3/2": {"r²SCAN": 1121.72, "HSE06": 1121.84, "PBEsol": 1121.49}, "Zn 2p3/2": {"r²SCAN": 1025.85, "HSE06": 1025.97, "PBEsol": 1025.75}, "O 1s": {"r²SCAN": 534.55, "HSE06": 534.54, "PBEsol": 534.64}}, "standard_deviation_of_those_atoms'_levels_in_r²SCAN_eV": {"In": 0.35, "Ga": 0.36, "Zn": 0.21, "O": 0.43}, "electronic_permittivity_in_the_slab's_middle_in_r²SCAN": 4.0, "change_of_the_vacuum_level_from_the_clean_face's_in_r²SCAN_eV": 0.86}, "lines": [{"line": "B 1s", "atom": "B1", "which_is": "B in BF3, bonded to 3 F, and to O of the surface", "atoms_like_it_with_itself": 1, "bond_lengths_ang": {"F": [1.37, 1.38, 1.58], "surface O": [1.42]}, "height_over_the_clean_face's_outermost_heavy_atom_ang": 0.8, "binding_energy_eV": {"r²SCAN": 198.8, "HSE06": 198.74, "PBEsol": 198.67}, "shifts": [{"from": "free BF3's B bonded to 3 F", "eV": {"r²SCAN": -4.11, "HSE06": -4.11, "PBEsol": -4.07}, "initial-state_part_in_r²SCAN_eV": -1.74, "final-state_part_in_r²SCAN_eV": -2.37}], "in_r²SCAN": {"bader_charge_without_and_with_the_hole_e": [2.44, 2.27], "species'_gain_of_bader_electrons_with_the_hole": 0.5, "correction_for_the_hole's_images_already_included_eV": 2.97}}, {"line": "F 1s", "atom": "F2", "which_is": "F in BF3, bonded to B, and to Ga of the surface", "atoms_like_it_with_itself": 1, "bond_lengths_ang": {"B": [1.58], "surface Ga": [1.9]}, "height_over_the_clean_face's_outermost_heavy_atom_ang": 0.5, "binding_energy_eV": {"r²SCAN": 691.0, "HSE06": 690.97, "PBEsol": 690.91}, "shifts": [{"from": "free BF3's F bonded to B", "eV": {"r²SCAN": -3.81, "HSE06": -3.84, "PBEsol": -3.88}, "initial-state_part_in_r²SCAN_eV": -1.4, "final-state_part_in_r²SCAN_eV": -2.41}], "in_r²SCAN": {"bader_charge_without_and_with_the_hole_e": [-0.8, -0.03], "species'_gain_of_bader_electrons_with_the_hole": 0.2, "correction_for_the_hole's_images_already_included_eV": 2.9}}, {"line": "F 1s", "atom": "F3", "which_is": "F in BF3, bonded to B", "atoms_like_it_with_itself": 2, "bond_lengths_ang": {"B": [1.37]}, "height_over_the_clean_face's_outermost_heavy_atom_ang": 1.5, "binding_energy_eV": {"r²SCAN": 690.8, "HSE06": 690.78, "PBEsol": 690.76}, "shifts": [{"from": "free BF3's F bonded to B", "eV": {"r²SCAN": -4.01, "HSE06": -4.03, "PBEsol": -4.03}, "initial-state_part_in_r²SCAN_eV": -2.41, "final-state_part_in_r²SCAN_eV": -1.6}], "in_r²SCAN": {"bader_charge_without_and_with_the_hole_e": [-0.84, -0.01], "species'_gain_of_bader_electrons_with_the_hole": 0.14, "range_of_the_like_atoms'_initial-state_shifts_from_this_one_eV": [0.0, 0.32], "correction_for_the_hole's_images_already_included_eV": 3.1}}, {"line": "O 1s", "atom": "O4", "which_is": "surface O bonded to Zn and Ga, and to B of the species", "atoms_like_it_with_itself": 1, "bond_lengths_ang": {"Zn": [1.91], "Ga": [1.96], "species B": [1.42]}, "height_over_the_clean_face's_outermost_heavy_atom_ang": -0.5, "binding_energy_eV": {"r²SCAN": 536.08, "HSE06": 536.09, "PBEsol": 536.16}, "shifts": [{"from": "the substrate's own line", "eV": {"r²SCAN": 1.54, "HSE06": 1.55, "PBEsol": 1.51}, "initial-state_part_in_r²SCAN_eV": 0.3, "final-state_part_in_r²SCAN_eV": 1.24}], "in_r²SCAN": {"bader_charge_without_and_with_the_hole_e": [-1.44, -0.85], "correction_for_the_hole's_images_already_included_eV": 2.79}}, {"line": "Ga 2p3/2", "atom": "Ga5", "which_is": "surface Ga bonded to 3 O, and to F of the species", "atoms_like_it_with_itself": 1, "bond_lengths_ang": {"O": [1.8, 1.82, 1.86], "species F": [1.9]}, "height_over_the_clean_face's_outermost_heavy_atom_ang": -1.4, "binding_energy_eV": {"r²SCAN": 1122.77, "HSE06": 1122.93, "PBEsol": 1122.51}, "shifts": [{"from": "the substrate's own line", "eV": {"r²SCAN": 1.05, "HSE06": 1.09, "PBEsol": 1.02}, "initial-state_part_in_r²SCAN_eV": 0.47, "final-state_part_in_r²SCAN_eV": 0.58}], "in_r²SCAN": {"bader_charge_without_and_with_the_hole_e": [1.93, 2.33], "correction_for_the_hole's_images_already_included_eV": 2.64}}], "agreement_of_the_functionals": {"shifts_whose_sign_they_agree_on": 5, "shifts_whose_sign_they_disagree_on": 0, "their_mean_span": "0.05 eV, or 2% of the shifts' mean size"}, "clean_face's_top_atoms'_binding_energies_in_r²SCAN_eV": ["O bonded to H, Ga and In, 2.7 Å deep: 535.99", "O bonded to H, Ga and In, 0.3 Å deep: 537.20", "Ga bonded to 4 O, 2.0 Å deep: 1121.90", "Ga bonded to 4 O, 2.5 Å deep: 1122.23", "O bonded to H and Ga, 0.0 Å deep: 536.09", "O bonded to H and Ga, 0.4 Å deep: 536.46", "O bonded to H and 2 Zn, 1.8 Å deep: 536.45", "O bonded to H, In and Zn, 0.5 Å deep: 535.83", "Ga bonded to 5 O, 1.8 Å deep: 1122.26"], "structure": {"about": "In Å, with z along the outward normal. The atoms with lines are numbered, and the rest of the species and the slab's nearest atoms follow.", "cell_ang": [[10.829, 0.0, 0.0], [0.318, 10.751, 0.0], [0.0, 0.0, 24.0]], "atoms": ["B1 0.00 0.00 0.00", "F2 -1.50 -0.39 -0.32", "F3 -0.12 1.14 0.74", "O4 0.65 0.20 -1.25", "Ga5 -2.04 -0.30 -2.14", "F 0.45 -1.09 0.72", "O -3.74 -0.89 -2.17", "H 1.50 -2.14 -0.29", "O -1.62 1.41 -2.59", "O -0.77 -1.51 -2.76", "Zn 0.25 1.91 -2.00", "Ga 1.15 -1.17 -2.55", "H -4.17 -0.54 -2.97", "H -0.47 3.49 -0.17", "O 1.91 -2.26 -1.16", "O 2.19 0.11 -3.50", "H 2.72 0.78 -3.02", "O 0.08 3.57 -0.95", "O -2.64 -0.75 -5.06", "Ga -1.43 -3.14 -3.32", "Ga -2.94 2.73 -2.72", "Ga -2.75 1.08 -5.26", "O -3.88 1.91 -4.10"]}, "run_times": ["the ground state of a slab in VASP, in PBEsol and then r²SCAN and then HSE06, with its answer to a field (109 atoms): 1,939 s on 16 vCPUs (AMD EPYC).", "a core hole of a slab in VASP, in PBEsol and then r²SCAN and then HSE06, 5 runs (109 atoms): 867 to 1,258 s each on 16 vCPUs (AMD EPYC, Intel Xeon)."]}